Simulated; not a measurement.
{"formula": "BaTiO3", "space_group": "R3m", "property": "point defect", "of": {"defect": "Ni on Ti's site"}, "method": {"name": "HSE06 supercell at one k-point, with the atoms relaxed from where r²SCAN left them after a search in PBEsol, and corrected for its size, with r²SCAN's changes of energy in a larger supercell of 130 atoms", "program": "VASP 6.6.1, with our DFT code for the band gap and the permittivities, and pydefect 0.10.1 for the correction", "known_error": "Twelve levels of V to Ni in five semiconductors, none an oxide or halide, lay 0.2 eV too near the valence band on average and up to 0.75; those tests had no larger supercell and no relaxation in the hybrid."}, "notes": ["Charges from +4 to −4 were calculated, in a supercell of 60 atoms whose images lie 9.8 Å apart. There, at one mean-value k-point, away from Γ, VASP relaxed 64 defect structures with PBEsol, and then, with r²SCAN, the best at each charge that the defect held. A relaxation stops, often at its first step in the second functional, once it is predicted to gain under 4 meV more in the first or 8 meV in the second, and that gain is counted. One that runs out of steps may have up to 50 meV left. The size correction (after Kumagai and Oba) uses a static permittivity of 24 to 46 by axis.", "The remaining notes are on the crystal's structure and ground state.", "The gap in r²SCAN is typically 20 to 30% too narrow, by our tests."], "caution": "Some of these results are doubtful; see the notes after them.", "values": {"stable_charges": null, "transition_levels": null}, "structure": {"cell": {"a": 5.68, "c": 6.994}, "sites": [["Ba", "3a", 0, 0, 0], ["Ti", "3a", 0, 0, 0.4865], ["O", "9b", 0.1635, 0.8365, 0.3496]], "relaxed_in": "r²SCAN", "starting_structure": "a measured one from the Crystallography Open Database"}, "ground_state": {"method": "r²SCAN", "program": "our DFT code", "energy_above_hull_meV_per_atom": 0, "magnetic_order": "none"}, "notes_on_the_results": {"notes": ["VASP then relaxed the perfect cell and seven of the defect's structures in HSE06, on the same lattice. The perfect cell's atoms moved by up to 0.03 Å, which gained 0.14 eV, and the defect's structures were given the same moves beforehand. The valence-band top is the perfect cell's highest level, moved by r²SCAN's step from its k-point to the true top. The gap of 4.20 eV is HSE06's by our DFT code on r²SCAN's structure, plus the 0.24 eV by which relaxing widened it at the cell's k-point.", "With r²SCAN, VASP also relaxed the states that are stable or nearly so in a larger supercell, of 130 atoms whose images lie 12.7 Å apart, and corrected them likewise. That changed their energies by +0.28 eV at +3, +0.31 eV at +2, +0.03 eV at +1, −0.03 eV at 0, +0.05 eV at −1 and +0.19 eV at −2. HSE06 wasn't run in that cell, and its energies at those charges are given the same changes. A still larger cell might move a level by up to as much again, either way.", "Its levels in HSE06 aren't settled, since not every run finished soundly.", "Counting from the valence-band top, the study from r²SCAN's energies, in HSE06's gap of 3.96 eV on r²SCAN's structure, has (+2/0) at 0.56 eV; (0/−2) at 1.21 eV.", "These further numbers aren't settled. By HSE06's own states, at +3, +2, +1, 0, −1 and −2, (+3/+2) lies 0.39 eV above the valence-band top, and (+2/−2) lies 0.75 eV above the valence-band top."]}, "run_times": {"this_property": ["Our DFT code, r²SCAN single point, 2 runs (5 atoms): 6 s (128 k-points) and 8 s (9×9×9 k-mesh) on 4 vCPUs (AMD EPYC).", "Our DFT code, HSE06 single point with band energies (5 atoms, 128 k-points, bands at 2 k-points): 14 s on 16 vCPUs (AMD EPYC).", "Our DFT code, r²SCAN single point with band energies (5 atoms, 250 k-points, bands at 4 k-points): 6 s on 4 vCPUs (AMD EPYC).", "Our DFT code, r²SCAN DFPT Γ-point phonons, permittivity and Born charges with their ground state (5 atoms, 128 k-points, 128-point k-mesh for the density and further k-points of its own for the field's response): 19 s on 4 vCPUs (AMD EPYC).", "pydefect, finite-size charge corrections, 73 runs: 2 to 3 s each on 4 vCPUs, summing to 2.6 min.", "Its runs, timed or not, include those on the perfect crystal, and the semilocal search for the defect's structures."]}}